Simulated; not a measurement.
{"formula": "CoGeON", "space_group": "P4/mmm", "property": "phonon spectrum", "method": {"name": "harmonic phonons by finite displacements in r²SCAN", "program": "Our DFT code for the forces and phonopy 4.13 for the interpolation, with our own scripts for the force constants and sums", "known_error": "In our tests of r²SCAN, 11 of 136 crystals with a measured structure had an imaginary mode, and in 7 crystals whose lowest mode was at 20i to 73i cm⁻¹, VASP's lay within 9 cm⁻¹ of it."}, "notes": ["The force constants are from frozen waves at 8 distinct wavevectors, on a superlattice that is at least 8 Å across.", "In its magnetic state the force constants repeat in a cell 2 times the primitive one, in which modes are counted.", "The electrons are smeared by 0.15 eV, which weakens any anomaly that comes from the Fermi surface.", "The modes are counted in a larger cell than the crystal's primitive one, and each wave holds several of the crystal's own. So Γ, the zone's boundary and a wave that doubles the cell are here the larger cell's, and no frequency counts as the crystal's value at one of those.", "The k-points can move a metal's low modes far: in our tests a denser mesh raised one by half in one metal, and made a large imaginary one real in another.", "A negative frequency is an imaginary one.", "Wavevectors q are in the reciprocal axes of the conventional cell.", "The remaining notes are on the crystal's structure and ground state.", "r²SCAN can give a metal moments that are too large, or that the real one lacks, and can choose the wrong order."], "caution": "Some of these results are doubtful; see the notes after them.", "structure": {"cell": {"a": 2.995, "c": 4.375}, "sites": [["Co", "1a", 0, 0, 0], ["Ge", "1d", 0.5, 0.5, 0.5], ["O", "1c", 0.5, 0.5, 0], ["N", "1b", 0, 0, 0.5]], "relaxed_in": "r²SCAN", "starting_structure": "a calculated one from the Open Quantum Materials Database"}, "values": {"has_imaginary_modes": true, "most_imaginary_frequency_cm-1": -371, "most_imaginary_at": "q = (1/2, 0, 1/2), in the larger cell", "highest_frequency_cm-1": 453, "dispersion_in_the_larger_cell_cm-1": {"(ζ, 0, 0)": {"ζ = 0": [-254, -240, -75, 0, 0, 0, 73, 112, 162, 171, 184, 185, 195, 196, 204, 244, 360, 368, 382, 406, 408, 413, 442, 453], "ζ = 1/8*": [-259, -243, -23, 46, 57, 90, 120, 127, 161, 172, 181, 181, 191, 217, 230, 242, 357, 368, 384, 389, 404, 408, 425, 445], "ζ = 1/4*": [-271, -254, -57, 65, 91, 121, 137, 156, 168, 178, 182, 196, 230, 232, 256, 291, 306, 341, 365, 387, 395, 398, 399, 430], "ζ = 3/8*": [-281, -270, -166, -107, 90, 133, 137, 163, 166, 178, 185, 212, 214, 220, 293, 296, 320, 333, 346, 376, 389, 393, 396, 410], "ζ = 11/24*": [-282, -279, -200, -194, 100, 105, 154, 162, 179, 184, 187, 196, 220, 224, 311, 313, 315, 318, 356, 360, 390, 391, 400, 402], "ζ = 1/2": [-281, -281, -204, -204, 102, 102, 160, 160, 183, 183, 190, 190, 223, 223, 313, 313, 316, 316, 358, 358, 390, 390, 401, 401]}, "(ζ, ζ, 0)": {"ζ = 0": [-254, -240, -75, 0, 0, 0, 73, 112, 162, 171, 184, 185, 195, 196, 204, 244, 360, 368, 382, 406, 408, 413, 442, 453], "ζ = 1/16*": [-254, -241, -54, 33, 43, 63, 111, 127, 159, 169, 187, 190, 197, 204, 205, 243, 361, 364, 383, 405, 405, 406, 439, 442], "ζ = 1/8*": [-254, -243, 46, 66, 84, 117, 151, 158, 159, 170, 179, 197, 211, 212, 240, 241, 356, 364, 384, 385, 395, 402, 420, 430], "ζ = 3/16*": [-253, -247, 88, 95, 116, 136, 143, 159, 166, 189, 199, 212, 214, 234, 249, 290, 341, 348, 366, 374, 389, 398, 404, 418], "ζ = 1/4": [-250, -250, 116, 116, 121, 121, 141, 141, 194, 194, 206, 206, 225, 225, 294, 294, 339, 339, 354, 354, 393, 393, 407, 407]}, "(0, 0, ζ)": {"ζ = 0": [-254, -240, -75, 0, 0, 0, 73, 112, 162, 171, 184, 185, 195, 196, 204, 244, 360, 368, 382, 406, 408, 413, 442, 453], "ζ = 1/8*": [-238, -229, -77, 30, 30, 61, 73, 116, 164, 174, 177, 186, 193, 195, 198, 242, 359, 368, 381, 405, 409, 414, 440, 450], "ζ = 1/4*": [-198, -193, -83, 52, 61, 80, 114, 123, 160, 170, 174, 183, 190, 193, 194, 235, 358, 367, 377, 404, 410, 416, 435, 443], "ζ = 3/8*": [-158, -130, -89, 55, 91, 102, 130, 141, 150, 160, 162, 178, 189, 191, 207, 223, 356, 366, 373, 402, 412, 420, 429, 434], "ζ = 1/2": [-136, -90, -88, 54, 118, 120, 123, 133, 146, 149, 162, 178, 190, 199, 210, 213, 355, 366, 371, 402, 413, 426, 426, 427]}}, "density_of_states": {"bin_width_cm-1": 25, "percent_of_modes": [0, 1, 2, 4, 6, 6, 8, 9, 5, 6, 4, 3, 4, 7, 7, 6, 6, 5, 0], "percent_imaginary": 9.9}, "mean_frequency_cm-1": null, "zero_point_energy_meV_per_atom": null, "vibrational_entropy_J_per_K_mol_atoms": null, "isochoric_heat_capacity_J_per_K_mol_atoms": null}, "ground_state": {"method": "r²SCAN", "program": "our DFT code", "energy_above_hull_meV_per_atom": 530, "magnetic_order": "antiferromagnetic"}, "notes_on_the_results": {"notes": ["The imaginary modes weren't calculated again with more k-points, although too few can make one where the bands are steep.", "There are imaginary modes at 8 of the 8 wavevectors that were calculated. The lowest calculated mode is 371i cm⁻¹ at q = (1/2, 0, 1/2). It has 52% of its kinetic energy on O and 48% on N. So in r²SCAN the crystal would distort at 0 K, but that functional can invent such a mode in a magnetic metal. In our test it gave a stable ferromagnet (hcp Co) a mode of about 250i cm⁻¹ in two codes, where PBEsol has a real one at 266 cm⁻¹.", "At Γ the optical modes are at 254i, 240i, 75i, 73, 112, 162, 171, 184, 185, 195, 196, 204, 244, 360, 368, 382, 406, 408, 413, 442 and 453 cm⁻¹.", "On the zone's boundary, where a wave doubles the cell, the lowest mode at each point is 371i cm⁻¹ at q = (1/2, 0, 1/2), 358i cm⁻¹ at q = (1/4, 1/4, 1/2), 286i cm⁻¹ at q = (1/4, 1/4, 0), 281i cm⁻¹ at q = (1/2, 0, 0) and 136i cm⁻¹ at q = (0, 0, 1/2).", "The sums over the modes don't count as values, since they need every mode to be real. With every imaginary mode, which is 9.9% of all, taken as a real one of the same size, the sums over the zone give a mean frequency of 251 cm⁻¹, a zero-point energy of 46.6 meV per atom, and at 298 K an entropy of 25.0 and a heat capacity of 21.8 J/(K·mol of atoms).", "The forces are those of its calculated antiferromagnetic order at 0 K.", "The dispersion's lines are in the reciprocal axes of the conventional cell, and run from Γ up to the wave that doubles the cell in which modes are counted, so each point also has the modes that are folded onto it. A point with * is interpolated, which is least sure for the lowest branches, and can make a real mode imaginary. On a superlattice under 10 Å across, a low mode with * can be off by half or more, as one was in our test of HfVGe. The moments make some equivalent directions unlike. Each line is only one of those, and its indices don't say which.", "The remaining notes are on the crystal's structure and ground state.", "In its magnetic order, a distortion strains the crystal by up to 0.3% and shifts atoms by up to 0.09 Å, which is averaged out in the structure that is given."]}, "run_times": {"this_property": ["Our DFT code, r²SCAN single point, 37 runs (spin-polarised): from 27 s (16 atoms, 576 k-points) to 5.5 min (32 atoms, 288 k-points) on 16 vCPUs, summing to 85 min.", "phonopy, phonon spectrum and thermal properties from given force constants (8 atoms): 2 s on 4 vCPUs (AMD EPYC).", "phonopy, phonon density of states from given force constants (8 atoms): 2 s on 4 vCPUs (AMD EPYC).", "phonopy, phonon dispersion from given force constants (8 atoms): 1 s on 4 vCPUs (AMD EPYC).", "Together these used 23 vCPU-hours."]}}